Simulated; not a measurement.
{"formula": "Pd", "space_group": "Im-3m", "property": "plasma frequency and Fermi velocity", "method": {"name": "r²SCAN", "program": "The DFT code and BoltzTraP2 26.3.1", "known_error": "In our tests on 28 metals, its plasma frequencies missed the measured ones by 13% in the median and were mostly too high, most of all in the magnets Fe and FeSn, at 1.7 and 2.6 times the measured."}, "notes": ["BoltzTraP2 interpolated the bands from 413 irreducible k-points. The sums over the Fermi surface are at 300 K, without spin–orbit coupling. The plasma frequency is Drude's, unscreened. All electrons are taken to have one mean free path λ, which isn't calculated. Correlations that make electrons heavier are left out."], "caution": "The crystal's structure or ground state is in some doubt; see the notes after the results.", "values": {"plasma_frequency_eV": 8.29, "rms_fermi_velocity_1e5_m_per_s": 5.69, "resistivity_times_mean_free_path_1e-16_ohm_m2": 4.56}, "measured": ["Measured on Pd (Fm-3m): plasma energy 6.5 eV (crystalline, Drude range up to 0.16 eV, damping 0.16 eV, optical).", "Measured on Pd (Fm-3m): plasma energy 6.5 eV (crystalline, Drude fit)."], "structure": {"cell": {"a": 3.11}, "sites": [["Pd", "2a", 0, 0, 0]], "relaxed_in": "r²SCAN", "starting_structure": "a calculated one from the Open Quantum Materials Database"}, "ground_state": {"method": "r²SCAN", "program": "dft", "energy_above_hull_meV_per_atom": 54, "magnetic_order": "none"}, "notes_on_the_results": {"notes": ["On their own k-mesh, these sums have 1.22 states per eV and atom at the Fermi level.", "The remaining notes are on the crystal's structure and ground state.", "Another structure of this formula, a measured one (COD 9008478) in space group Fm-3m, lies 54 meV per atom below the crystal."]}, "run_times": {"this_property": ["r²SCAN single point with band energies, 3 runs (1 atom, 15×15×15 k-mesh): from 5 s (bands at 165 k-points) to 5 s (bands at 320 k-points) on 4 vCPUs (AMD EPYC), summing to 15 s.", "BoltzTraP2, band interpolation and Boltzmann transport, 2 runs (1 atom, 4 bands): 8 s (165 irreducible k-points) and 9 s (413 irreducible k-points) on 4 vCPUs (AMD EPYC).", "Together these used 2.1 vCPU-minutes."]}}